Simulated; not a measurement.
{"material": "amorphous Si₀.₆Al₀.₄O₁.₈ on monolayer MoS₂", "family": "amorphous insulators on monolayer channels", "design": {"channel": "MoS2", "host": "Si", "guest": "Al", "share": 0.4, "nitrogen": 0}, "what": "one cell of amorphous Si₀.₆Al₀.₄O₁.₈", "formula": "Al16O72Si24", "method": "Quenched from the melt with the learned potential PET-MAD, which also gave the vibrations, and relaxed with its cell in r²SCAN (our DFT code). The gap with vibrations is from one snapshot, so its difference from the gap at rest is noisy. A gap is at Γ. It passes over one filled level for every 20 anions, and up to as many empty ones that are spread over fewer than ten atoms. The optical permittivity is from r²SCAN in VASP.", "check_against_measurements": {"summary": "This method failed its check, against 20 barriers for holes by photoemission on MoS₂ and WS₂ of one or more layers. A change of insulator was 1.31 eV off (root mean square), where 0.5 was allowed and predicting no change gives 1.28. The values were 1.0 eV off, and the worst, one each of TiO₂ and ZnO, 2.5 eV. Three changes of channel on silica were 0.95 eV off, against 0.57. Six conduction edges by internal photoemission were from 0.4 eV too low to 1.4 eV too high. These figures are from before hydrogen was tethered to the anions in the melt. The channel's gap, which the barrier for electrons subtracts, is unchecked, as are the density, the permittivity and the bonds.", "properties": {}}, "caveats": ["By our own rule, a cell is partly crystallised if its cations' strongest Bragg peak is over half a perfect crystal's. Glassy ones have 0.15 to 0.4 of it, and some lie between.", "The hybrid's gaps of these glasses can miss those of real films by about 2 eV either way. Silica's is 9.9 eV against a measured 8.9 (Afanas'ev and Stesmans, 2000)."], "quench_ps": 13.8, "partly_crystallised": false, "density_g_cm3": 2.461, "optical_permittivity_zz": 2.32, "gap_ev": {"r2scan": 5.278, "hse06": 6.39, "dielectric_dependent_pbe0": 9.02, "dielectric_dependent_pbe0_with_vibrations": 8.722}, "cations": {"Al": {"anions_around": 4.312, "median_bond_angstrom": 1.797}, "Si": {"anions_around": 4.042, "median_bond_angstrom": 1.615}}, "largest_force_left_ev_angstrom": 0.023, "structure_from_learned_potential": {"lattice_angstrom": [[11.506, 0.0, 0.0], [0.0, 11.506, 0.0], [0.0, 0.0, 11.506]], "sites_fractional": [["O", 0.0064, 0.6009, 0.8446], ["O", 0.9837, 0.0856, 0.4961], ["O", 0.1062, 0.806, 0.8287], ["Si", 0.1293, 0.5725, 0.3711], ["Al", 0.1432, 0.9661, 0.793], ["O", 0.1833, 0.4505, 0.7968], ["O", 0.8516, 0.9043, 0.1787], ["Si", 0.3912, 0.7771, 0.1932], ["Al", 0.2608, 0.4212, 0.9347], ["O", 0.2172, 0.2728, 0.6456], ["Al", 0.8938, 0.3261, 0.6819], ["O", 0.461, 0.6667, 0.2468], ["O", 0.2417, 0.5387, 0.0232], ["Al", 0.4853, 0.1027, 0.6791], ["Al", 0.987, 0.1663, 0.371], ["Al", 0.6118, 0.3369, 0.0183], ["Si", 0.7171, 0.9465, 0.7132], ["O", 0.3496, 0.8602, 0.2971], ["Si", 0.7489, 0.6703, 0.6747], ["O", 0.6283, 0.7934, 0.9428], ["O", 0.652, 0.5854, 0.6165], ["O", 0.2196, 0.9226, 0.4653], ["Si", 0.2594, 0.9754, 0.588], ["Si", 0.164, 0.2574, 0.1194], ["O", 0.4292, 0.1427, 0.8272], ["O", 0.1413, 0.6223, 0.6627], ["O", 0.2364, 0.0314, 0.8861], ["Al", 0.9652, 0.3988, 0.2702], ["O", 0.4402, 0.9325, 0.9118], ["O", 0.4791, 0.8454, 0.1131], ["O", 0.8963, 0.8003, 0.9109], ["O", 0.7278, 0.0844, 0.2446], ["O", 0.8853, 0.2887, 0.355], ["O", 0.6327, 0.654, 0.4037], ["O", 0.7179, 0.4527, 0.0047], ["Si", 0.8338, 0.0403, 0.1663], ["Si", 0.022, 0.7256, 0.9113], ["O", 0.3786, 0.1132, 0.0487], ["O", 0.8331, 0.0785, 0.0279], ["O", 0.2897, 0.2684, 0.1991], ["O", 0.282, 0.7401, 0.1156], ["Al", 0.7167, 0.4604, 0.847], ["O", 0.1397, 0.9375, 0.2461], ["O", 0.0574, 0.6754, 0.4377], ["O", 0.1268, 0.2219, 0.4199], ["O", 0.6139, 0.0043, 0.0368], ["Si", 0.3675, 0.0526, 0.9219], ["Si", 0.2538, 0.9548, 0.3321], ["O", 0.3008, 0.0844, 0.3328], ["O", 0.1457, 0.602, 0.2321], ["Si", 0.2776, 0.3767, 0.7087], ["O", 0.5024, 0.1776, 0.2327], ["O", 0.8699, 0.4757, 0.1874], ["O", 0.5917, 0.0013, 0.7011], ["O", 0.4923, 0.4969, 0.4673], ["Al", 0.7587, 0.7226, 0.9329], ["Al", 0.6961, 0.0875, 0.9468], ["O", 0.3385, 0.4644, 0.621], ["Al", 0.1063, 0.1917, 0.5795], ["O", 0.6617, 0.2461, 0.3788], ["O", 0.6689, 0.7745, 0.2308], ["Si", 0.0731, 0.0123, 0.148], ["O", 0.8096, 0.9946, 0.6242], ["O", 0.3636, 0.3535, 0.8251], ["O", 0.7655, 0.9895, 0.846], ["O", 0.8689, 0.797, 0.4098], ["O", 0.9923, 0.0019, 0.7936], ["O", 0.5701, 0.4059, 0.8594], ["O", 0.8102, 0.3605, 0.7987], ["O", 0.4617, 0.328, 0.0569], ["Si", 0.186, 0.6395, 0.1027], ["Si", 0.5082, 0.2804, 0.8172], ["Si", 0.6417, 0.1992, 0.248], ["Si", 0.6235, 0.5407, 0.4846], ["O", 0.6824, 0.2766, 0.1403], ["O", 0.9622, 0.085, 0.2281], ["Al", 0.9119, 0.9657, 0.9214], ["Si", 0.7659, 0.318, 0.4403], ["O", 0.9852, 0.203, 0.6773], ["Al", 0.2687, 0.2285, 0.3575], ["O", 0.3448, 0.3337, 0.4268], ["Al", 0.1323, 0.7683, 0.676], ["O", 0.0223, 0.9556, 0.033], ["O", 0.8034, 0.6501, 0.0557], ["O", 0.0182, 0.8293, 0.5961], ["Al", 0.9459, 0.0516, 0.6432], ["Si", 0.5444, 0.8895, 0.9995], ["O", 0.7507, 0.6137, 0.8115], ["Si", 0.0709, 0.5298, 0.7387], ["O", 0.5288, 0.2505, 0.6818], ["O", 0.0745, 0.6991, 0.0374], ["O", 0.26, 0.5497, 0.424], ["O", 0.7151, 0.8033, 0.7055], ["O", 0.6501, 0.5478, 0.1967], ["O", 0.8658, 0.6641, 0.5957], ["O", 0.1513, 0.1197, 0.1123], ["Si", 0.9522, 0.7414, 0.5074], ["O", 0.0611, 0.31, 0.1937], ["O", 0.0464, 0.462, 0.3774], ["O", 0.8019, 0.2869, 0.5674], ["Si", 0.766, 0.5308, 0.1159], ["Si", 0.3565, 0.4609, 0.4799], ["Al", 0.799, 0.8156, 0.2831], ["O", 0.2449, 0.8719, 0.6851], ["O", 0.1918, 0.3056, 0.9948], ["O", 0.3775, 0.046, 0.5919], ["Si", 0.4134, 0.2198, 0.1321], ["O", 0.1526, 0.0533, 0.6446], ["O", 0.6178, 0.2148, 0.9127], ["O", 0.9934, 0.4421, 0.6682], ["O", 0.7231, 0.4526, 0.4377], ["Si", 0.6, 0.6596, 0.2669]]}, "structure_after_r2scan": {"lattice_angstrom": [[11.402, 0.304, -0.158], [0.304, 11.81, -0.286], [-0.158, -0.286, 11.328]], "sites_fractional": [["O", 0.0098, 0.6062, 0.8449], ["O", 0.9727, 0.0983, 0.4951], ["O", 0.1091, 0.8041, 0.8363], ["Si", 0.1433, 0.5658, 0.3672], ["Al", 0.1381, 0.9597, 0.7956], ["O", 0.1914, 0.4451, 0.8073], ["O", 0.8385, 0.912, 0.1871], ["Si", 0.3933, 0.7826, 0.1822], ["Al", 0.2828, 0.407, 0.954], ["O", 0.2176, 0.2628, 0.6482], ["Al", 0.9004, 0.3355, 0.6905], ["O", 0.4643, 0.6701, 0.2258], ["O", 0.2521, 0.5326, 0.0327], ["Al", 0.4803, 0.0908, 0.6684], ["Al", 0.9836, 0.1708, 0.3696], ["Al", 0.6, 0.3523, 0.0134], ["Si", 0.7208, 0.9423, 0.702], ["O", 0.3558, 0.8584, 0.2977], ["Si", 0.7524, 0.6685, 0.6785], ["O", 0.6326, 0.7986, 0.946], ["O", 0.6505, 0.5882, 0.6246], ["O", 0.2103, 0.9203, 0.4576], ["Si", 0.2471, 0.9659, 0.5877], ["Si", 0.1579, 0.247, 0.1091], ["O", 0.4325, 0.1319, 0.8172], ["O", 0.1523, 0.6129, 0.6731], ["O", 0.2348, 0.0353, 0.8788], ["Al", 0.9685, 0.394, 0.2609], ["O", 0.4411, 0.9341, 0.9045], ["O", 0.475, 0.8565, 0.1098], ["O", 0.8952, 0.8007, 0.9144], ["O", 0.73, 0.1097, 0.2423], ["O", 0.8891, 0.3008, 0.354], ["O", 0.5998, 0.6583, 0.4184], ["O", 0.698, 0.4714, 0.0068], ["Si", 0.8308, 0.0441, 0.1681], ["Si", 0.0259, 0.7283, 0.9154], ["O", 0.3824, 0.125, 0.0382], ["O", 0.8274, 0.0752, 0.0279], ["O", 0.28, 0.2622, 0.2], ["O", 0.2835, 0.7443, 0.1018], ["Al", 0.7098, 0.4692, 0.8476], ["O", 0.1462, 0.941, 0.2375], ["O", 0.057, 0.652, 0.4447], ["O", 0.1248, 0.216, 0.4218], ["O", 0.6099, 0.0089, 0.0388], ["Si", 0.3681, 0.0555, 0.9114], ["Si", 0.2573, 0.9549, 0.3311], ["O", 0.3041, 0.0796, 0.3362], ["O", 0.1662, 0.6189, 0.2403], ["Si", 0.2773, 0.3656, 0.7136], ["O", 0.5018, 0.1978, 0.228], ["O", 0.8757, 0.4733, 0.1761], ["O", 0.5913, 0.9892, 0.6754], ["O", 0.4987, 0.4793, 0.4802], ["Al", 0.764, 0.7246, 0.9402], ["Al", 0.6868, 0.0856, 0.948], ["O", 0.3403, 0.4456, 0.6288], ["Al", 0.1018, 0.1881, 0.5832], ["O", 0.6623, 0.2729, 0.3784], ["O", 0.6607, 0.7825, 0.2545], ["Si", 0.0754, 0.0141, 0.1418], ["O", 0.816, 0.9904, 0.6214], ["O", 0.37, 0.3372, 0.8274], ["O", 0.7573, 0.9892, 0.8413], ["O", 0.8706, 0.782, 0.4083], ["O", 0.9868, 0.001, 0.7953], ["O", 0.5706, 0.3986, 0.8511], ["O", 0.8165, 0.3745, 0.8083], ["O", 0.4394, 0.342, 0.0521], ["Si", 0.1955, 0.6415, 0.1052], ["Si", 0.5113, 0.2713, 0.8092], ["Si", 0.6405, 0.2227, 0.2456], ["Si", 0.6181, 0.5446, 0.4893], ["O", 0.6708, 0.2982, 0.1388], ["O", 0.9631, 0.0845, 0.2257], ["Al", 0.9056, 0.9634, 0.918], ["Si", 0.7711, 0.3379, 0.4399], ["O", 0.984, 0.2058, 0.6875], ["Al", 0.2667, 0.222, 0.3599], ["O", 0.3483, 0.3237, 0.4266], ["Al", 0.136, 0.7564, 0.6822], ["O", 0.0179, 0.9498, 0.031], ["O", 0.8034, 0.6559, 0.0671], ["O", 0.0165, 0.8116, 0.6017], ["Al", 0.9451, 0.0594, 0.6447], ["Si", 0.5438, 0.8955, 0.9997], ["O", 0.7527, 0.6174, 0.8166], ["Si", 0.081, 0.5268, 0.7454], ["O", 0.5287, 0.2321, 0.6729], ["O", 0.0758, 0.6973, 0.0434], ["O", 0.2717, 0.5421, 0.4316], ["O", 0.7243, 0.8028, 0.702], ["O", 0.6641, 0.5594, 0.2146], ["O", 0.8662, 0.6528, 0.5949], ["O", 0.1519, 0.1117, 0.0983], ["Si", 0.9512, 0.7252, 0.5103], ["O", 0.0448, 0.291, 0.1773], ["O", 0.0758, 0.4518, 0.3484], ["O", 0.8062, 0.3084, 0.5694], ["Si", 0.7664, 0.5392, 0.119], ["Si", 0.3628, 0.4467, 0.4873], ["Al", 0.7985, 0.8185, 0.2842], ["O", 0.236, 0.8668, 0.6836], ["O", 0.194, 0.3022, 0.9929], ["O", 0.3638, 0.0323, 0.5925], ["Si", 0.4064, 0.2313, 0.1269], ["O", 0.1377, 0.0469, 0.6433], ["O", 0.61, 0.2157, 0.9159], ["O", 0.0025, 0.4402, 0.6723], ["O", 0.7308, 0.4714, 0.4357], ["Si", 0.5972, 0.6689, 0.2773]]}, "run_times": ["r²SCAN and HSE06 on the channel in our DFT code, 2 runs (3 to 12 atoms): 8 to 30 s each on 16 vCPUs (AMD EPYC, Intel Xeon).", "melt, quench and vibrations of the glass with PET-MAD, 6 runs (112 atoms): 2,626 to 3,510 s each on 4 vCPUs (AMD EPYC).", "r²SCAN relaxation of the glass in our DFT code, 6 runs (112 atoms): 91 to 248 s each on 16 vCPUs (AMD EPYC, Intel Xeon).", "levels of the glass in our DFT code, once with HSE06 and twice with dielectric-dependent PBE0, 6 runs (112 atoms): 170 to 353 s each on 16 vCPUs (AMD EPYC, Intel Xeon).", "melt and quench of the film with PET-MAD, 16 runs (138 atoms): 815 to 1,371 s each on 4 vCPUs (Intel Xeon).", "relaxation of the sheet on the film with PET-MAD and D3, 16 runs (174 atoms): 247 to 867 s each on 4 vCPUs (AMD EPYC, Intel Xeon).", "r²SCAN+rVV10 relaxation of the stack in our DFT code, 16 runs (174 atoms): 50 to 108 s each on 16 vCPUs (AMD EPYC, Intel Xeon)."]}